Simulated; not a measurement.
{"formula": "SmIr2B2", "space_group": "Fddd", "property": "electric field gradients and quadrupole couplings", "method": {"name": "r²SCAN", "program": "our DFT code", "known_error": "These runs use's own PAW data, which differ from the ground state's."}, "notes": ["The gradients are for atoms at rest. Vzz is the tensor's principal value of largest size. A coupling is the size of eQVzz/h, for the isotope's tabulated quadrupole moment Q (Stone, IAEA, INDC(NDS)-0833, 2021).", "Spin–orbit coupling is left out, which can move the gradients at and beside Ir. In our tests it moved some heavy elements' by next to nothing, and Bi's in Bi₂Se₃ by over half.", "In our tests on five metals of lanthanides with 4f in the core, each relaxed in both codes, our DFT code's and VASP's gradients at atoms other than the lanthanide and Pt differed by up to a quarter, and small ones and their asymmetries by more.", "Any hyperfine field from the 4f moments of Sm is left out.", "The remaining notes are on the crystal's structure and ground state.", "Sm is calculated as trivalent, with its 4f electrons held in the core, so their moment and levels are left out. Its PAW file is pslibrary's, regenerated with an added f projector that was set by agreement with VASP.", "The ground state's values with spin–orbit coupling are our DFT code's without it, plus the changes that VASP finds in r²SCAN, since our DFT code can't add it with our PAW files that hold 4f electrons in the core."], "caution": "Some of these results are doubtful; see the notes after them.", "structure": {"origin_choice": 2, "cell": {"a": 5.98, "b": 9.329, "c": 10.621}, "sites": [["Sm", "8a", 0.125, 0.125, 0.125], ["Ir", "16g", 0.125, 0.125, 0.4954], ["B", "16f", 0.125, 0.445, 0.125]], "relaxed_in": "r²SCAN", "starting_structure": "a calculated one from the Materials Project"}, "values": {"sites": {"Sm": {"Vzz_1e21_V_per_m2": null}, "Ir": {"Vzz_1e21_V_per_m2": 22.4, "asymmetry": 0.29, "Vzz_axis": "at 67° to its shortest bond (to B)", "isotope": "191Ir", "quadrupole_coupling_size_MHz": 442, "highest_NQR_line_MHz": 224}, "B": {"Vzz_1e21_V_per_m2": 1.21, "asymmetry": 0.96, "isotope": "11B", "quadrupole_coupling_size_MHz": 1.19, "highest_NQR_line_MHz": 0.681}}}, "ground_state": {"method": "r²SCAN", "program": "our DFT code", "energy_above_hull_meV_per_atom": 0, "magnetic_order_without_4f_moments": "none"}, "notes_on_the_results": {"notes": ["In 10²¹ V/m², Vzz comes out as +15.6 (asymmetry 0.01) at Sm. That isn't given as a value, since the 4f electrons are frozen as a round shell, which leaves out their own gradient.", "By Löwdin's projections in our DFT code, Ir's d orbitals hold 7.84 electrons, and dxy + dx²−y² − (dxz + dyz)/2 − dz² is −0.29, with z along the axis of Vzz. These counts move charge from anions to cations, so they compare only between sites with like neighbours, and to about 0.03 electron. A positive imbalance makes Vzz more positive, but uneven p orbitals, which aren't counted, often outweigh it.", "The gradient at Ir is less sure than the known error says.", "At B, a coarser mesh of k-points may change the gradient by up to a quarter, or by 0.04 × 10²¹ V/m² where it is small.", "Where the asymmetry is near 1, Vzz's sign and axis say little."]}, "run_times": {"this_property": ["Our DFT code, r²SCAN single point with electric field gradients (10 atoms, 2,880 k-points): 2.8 min on 4 vCPUs (Intel Xeon).", "Our DFT code, r²SCAN single point with electric field gradients on a coarser k-mesh as a check (10 atoms, 1,296 k-points): 40 s on 4 vCPUs (Intel Xeon).", "Our DFT code, r²SCAN single point (10 atoms, 9×9×9 k-mesh): 24 s on 4 vCPUs (AMD EPYC).", "Together these used 16 vCPU-minutes."]}}